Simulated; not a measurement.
{"formula": "YAlO3", "space_group": "Cmcm", "property": "band gap under pressure", "method": {"name": "r²SCAN, from cells of slightly less and more volume with the shape and atoms relaxed, at 0 K", "program": "dft", "known_error": "In our tests of r²SCAN on nine mostly stiff crystals without moments, the gap's dE/d ln V was on average 1.0 eV from the measured one and its dE/dP 7 meV per GPa, though a soft crystal's error per GPa can be many times that."}, "notes": ["The remaining notes are on the crystal's structure and ground state.", "The gap in r²SCAN is typically 20 to 30% too narrow, by our tests."], "caution": "The crystal's structure or ground state is in some doubt; see the notes after the results.", "structure": {"cell": {"a": 11.502, "b": 6.621, "c": 10.081}, "sites": [["Y", "4a", 0, 0, 0], ["Y", "8e", 0.3309, 0, 0], ["Al", "4c", 0, 0.3917, 0.25], ["Al", "8g", 0.1353, 0.8013, 0.25], ["O", "4c", 0, 0.9286, 0.25], ["O", "8f", 0, 0.3135, 0.0836], ["O", "8g", 0.1293, 0.5346, 0.25], ["O", "16h", 0.1775, 0.156, 0.588]], "relaxed_in": "r²SCAN", "starting_structure": "a calculated one from the Materials Project"}, "values": {"gap_slope_with_pressure_meV_per_GPa": 10.9, "gap_slope_with_log_volume_eV": -1.27, "least_direct_gap_slope_with_log_volume_eV": -1.27, "hydrostatic_bulk_modulus_GPa": 117}, "measured": ["Measured on YAlO3 (Pnma): bulk modulus 192 GPa.", "Measured on YAlO3 (Pnma): bulk modulus 200.4 GPa.", "Measured on YAlO3 (GdFeO3-type perovskite, Pnma): bulk modulus 192 GPa (isothermal, from high-pressure compression)."], "ground_state": {"method": "r²SCAN", "program": "dft", "energy_above_hull_meV_per_atom": 76, "band_gap_eV": 4.73, "magnetic_order": "none"}, "notes_on_the_results": {"notes": ["With 2% less and more volume (steps of 0.02 in ln V), and the shape and atoms relaxed, the pressure changes by +2.42 and −2.26 GPa, which is a bulk modulus of 117 GPa. Each 1% of volume changes a by 0.53%, b by 0.53% and c by −0.06%.", "The r²SCAN gap changes by +26 meV when squeezed and by −25 meV when stretched, so dE/d ln V is −1.27 eV and dE/dP is 10.9 meV per GPa.", "The gap stays direct, so the least direct gap has nearly the same slope.", "The remaining notes are on the crystal's structure and ground state.", "The crystal lies 76 meV per atom above another structure of this formula, one from the Materials Project in space group Pnma."]}, "run_times": {"this_property": ["r²SCAN relaxation in a fixed cell, 6 runs (30 atoms, 108 k-points): from 11 s (4 steps) to 41 s (5 steps) on 16 vCPUs, summing to 2.3 min.", "r²SCAN single point with band energies, 3 runs (30 atoms, 24 k-points, bands at 23 k-points): 6 to 13 s each on 16 vCPUs (Intel Xeon), summing to 26 s.", "Together these used 44 vCPU-minutes."]}}